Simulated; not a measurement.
{"formula": "C6H8CaN2O8S2", "space_group": "P-1", "property": "orbital make-up of the electronic states", "method": {"name": "r²SCAN+rVV10, with Löwdin's projections of the states", "program": "our DFT code", "known_error": "In our tests on 61 crystals, our DFT code and VASP agreed within 0.05 eV on a centre and 1 point on a share nine times in ten, but another choice of orbitals often changes a share by 10 to 60% of itself, and typically moves a centre by 0.1 eV, or by 0.3 for an early metal's d and 0.7 for a metal's p."}, "notes": ["Our DFT code projects the states on free atoms' orbitals, made orthogonal by Löwdin's method, and our own script averages over energy, so counts and shares are approximate.", "A shell's centre is the mean energy of the middle 80% of its filled states, over all its element's atoms, and its marks are the means around their 10% and 90% points. Its count includes its share of the bonds, so a formally empty shell has one too.", "What a shell has below the lowest energy that is counted, as in the 2s bands of N, O and F, is left out, so its count can be short.", "Energies are from the valence-band top, and states are counted down to −12 eV. A shell may have gaps between its marks, so its centre is a mean and needn't be a level. Weight in a distant band can pull a mark far out, and the centre too.", "The shares of the highest filled and the lowest empty state are means over any states that are degenerate with them. Those within 0.3 eV can differ, since a flatter band nearby can outweigh that state.", "The rest of the states lies in shells that aren't named, such as most elements' outer s, or in no orbital, as between the atoms. Most metals' empty p shells aren't projected on, so their neighbours' counts and shares take in part of that weight.", "The empty d shell of Ca is projected on for the shares, and not for the counts.", "The d shell of Ca is wide enough to take in part of the neighbours' states, so its weight in the filled states can be too high.", "The remaining notes are on the crystal's structure and ground state.", "The gap in r²SCAN+rVV10 is typically 20 to 30% too narrow, by our tests."], "values": {"filled_shells": {"C 2p": {"electrons_per_atom": 2.2, "centre_eV": -5.34, "lower_mark_eV": -9.9, "upper_mark_eV": -0.5}, "O 2p": {"electrons_per_atom": 4.9, "centre_eV": -3.42, "lower_mark_eV": -7.4, "upper_mark_eV": -0.9}, "N 2p": {"electrons_per_atom": 3.5, "centre_eV": -3.79, "lower_mark_eV": -8.9, "upper_mark_eV": -0.9}, "H 1s": {"electrons_per_atom": 0.4, "centre_eV": -7.04, "lower_mark_eV": -8.0, "upper_mark_eV": -4.2}, "S 3p": {"electrons_per_atom": 3.7, "centre_eV": -3.23, "lower_mark_eV": -7.1, "upper_mark_eV": -0.6}}, "shares_within_0.3_eV_of_the_valence_band_top_percent": {"C 2p": 63, "S 3p": 20, "O 2p": 10, "N 2p": 6, "the rest": 1}, "shares_within_0.3_eV_of_the_conduction_band_bottom_percent": {"C 2p": 48, "S 3p": 19, "O 2p": 17, "N 2p": 13, "H 1s": 1, "the rest": 3}, "shares_of_the_highest_filled_state_percent": {"C 2p": 74, "S 3p": 13, "O 2p": 12, "N 2p": 1, "the rest": 1}, "shares_of_the_lowest_empty_state_percent": {"C 2p": 47, "S 3p": 18, "O 2p": 17, "N 2p": 13, "H 1s": 1, "the rest": 4}}, "structure": {"cell": {"a": 6.984, "b": 7.857, "c": 11.373, "alpha": 93.37, "beta": 100.05, "gamma": 110.93}, "sites": [["Ca", "2i", 0.0666, 0.2164, 0.422], ["C", "2i", 0.0059, 0.5396, 0.9464], ["C", "2i", 0.1647, 0.2247, 0.7172], ["C", "2i", 0.2181, 0.7314, 0.1299], ["C", "2i", 0.3001, 0.3335, 0.8333], ["C", "2i", 0.3645, 0.8868, 0.2219], ["C", "2i", 0.4752, 0.4359, 0.0404], ["O", "2i", 0.0766, 0.0553, 0.7184], ["O", "2i", 0.1527, 0.3143, 0.6299], ["O", "2i", 0.2184, 0.7022, 0.664], ["O", "2i", 0.2376, 0.0062, 0.5031], ["O", "2i", 0.2403, 0.5394, 0.4413], ["O", "2i", 0.2792, 0.2686, 0.2814], ["O", "2i", 0.3944, 0.8544, 0.3298], ["O", "2i", 0.4449, 0.0384, 0.1846], ["N", "2i", 0.1129, 0.5679, 0.1562], ["N", "2i", 0.4261, 0.5065, 0.8434], ["H", "2i", 0.2021, 0.5794, 0.6837], ["H", "2i", 0.2644, 0.6148, 0.5174], ["H", "2i", 0.2657, 0.6236, 0.3811], ["H", "2i", 0.2777, 0.9507, 0.4369], ["H", "2i", 0.3145, 0.1746, 0.2408], ["H", "2i", 0.3427, 0.7908, 0.7208], ["H", "2i", 0.3652, 0.054, 0.5676], ["H", "2i", 0.3865, 0.3825, 0.2709], ["S", "2i", 0.1779, 0.7642, 0.9784], ["S", "2i", 0.296, 0.2298, 0.9639]], "relaxed_in": "r²SCAN+rVV10", "starting_structure": "a calculated one from the Materials Cloud three-dimensional crystals database, as copied in the data set Massive Atomic Diversity"}, "ground_state": {"method": "r²SCAN+rVV10", "program": "our DFT code", "energy_above_hull_meV_per_atom": 143, "magnetic_order": "none"}, "run_times": {"this_property": ["Our DFT code, r²SCAN+rVV10 single point with density of states, 2 runs (54 atoms, 48 k-points, 360-point k-mesh for the density of states): 1.8 to 2.9 min each on 16 vCPUs (AMD EPYC).", "Of these, the runs added for the analysis of the shells (methods run: r²SCAN+rVV10) used 47 vCPU-minutes.", "Of these, the runs added for the analysis of the band edges (methods run: r²SCAN+rVV10) used 29 vCPU-minutes.", "A calculation may also rest on runs that weren't added for it."]}}